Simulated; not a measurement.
{"property": "binding of a point defect to a dislocation", "host": "GaAs", "host_structure": "zinc-blende", "dislocation": "perfect 60° dislocation", "burgers_vector": "1/2⟨110⟩, 4.01 Å long", "line": "⟨110⟩", "glide_plane": "{111}", "core": "Ga core", "form": "glide set, with a 5/7 ring and a single period (rings as seen along the line)", "defect": "interstitial Be", "series": ["Interstitials at the perfect 60° dislocation (Ga core) in GaAs, by defect", "Interstitial Be at the dislocations of GaAs, by dislocation"], "definition": "The defect's energy in the perfect crystal less that at its best place found at the core, each over the same cell without it, so that a positive value means attraction. The defect is defined by the atoms added and removed, and may take any shape. The main value has the Fermi level at the middle of each method's own gap, and on each side the charge that HSE06 makes stable there, among those found. The cores' own bands keep their filling.", "cell": "A periodic cell of 576 atoms, 16.0 Å long along the line, has two straight dislocations of opposite sign. Each lies 20 Å from the nearest other, and the cell was strained to cancel its mean stress, except along the line. They were begun undissociated, and the cell is too small for widely split partials. The two cores are chemically unlike, and can carry opposite charges, which shifts each one's electrostatic potential. One dislocation takes the defect.", "method": "Plane-wave PAW DFT in our DFT code, at 0 K, with no vibrations or spin–orbit coupling. Every run has a cutoff of 330 eV (the middle of its fade, and below the program's default for many elements), with our DFT code's larger frozen core for As, and Gaussian smearing of 0.01 eV. r²SCAN relaxed the structures, at its own lattice. The values in HSE06 and a dielectric-dependent r²SCAN hybrid (8.6% exact exchange, which is 1/ε∞ in r²SCAN) are single points on those. Each supercell's energy follows our DFT code's search for lower electronic states, magnetic ones included. The reference is a perfect supercell of 576 atoms with the same length along the line. Forces are under 0.02 eV/Å, at the k-point (¼, ¼, ¼). Charged cells have Kumagai and Oba's correction, with r²SCAN's static permittivity (a mean of 13.7), and the two cells are aligned by the potential at the atoms farthest from the cores. A charge counts only where our own test finds its carriers bound to the defect, and not spread through the cell or along a core. A carrier that only a hybrid's own relaxation would trap is missed.", "search": "At the core the learned potential PET-MAD made 96 relaxations, from unlike hollows and other places and from random leaps. At each charge of the main search another learned potential relaxed 76 starts. In 248 more in all, the interstitial had changed places with a near atom. DFT relaxed 40 structures: the lowest of those, and at other charges its own lowest and some with a bond opened, and some for their likeness to the crystal's best. The perfect crystal was searched likewise, with 14 in DFT.", "known_errors": "This kind of calculation missed its small check against measurements. In Si, r²SCAN binds neutral O 44% and neutral B 90% more strongly than measured, and neutral Au 53% more weakly, though measurements average over sites. A weaker check of sites, mostly against images of nitride alloys, passed with 9 of 10: in eight cases in GaN, AlN and diamond (four from one experiment) r²SCAN puts the solute on the observed side of the core, as its size alone would, and in GaN it picks the dislocation that gathers more Al, but not the one that gathers more Mg. Binding energies in other hosts, and the charge levels, are unchecked. In 15 repeats, a cell with 1.8 times the atoms changed r²SCAN's binding by 0.025 eV (3%) on average, and by up to 0.08 eV (20%) for a charged dopant in GaAs. In 5, a longer line changed it by 0.016 eV (1%) on average. In 29 random cases, two searches from different seeds, one twice as wide and neither with exchanges of atoms, gave main values within 0.05 eV in 25. For a vacancy and an interstitial in SiC they differed by 0.6 and 0.7 eV (19 and 66%). In 6 cases the energy at some charge differed by over 0.1 eV, so the other charges and the levels are less sure. On 67 bindings in 14 semiconductors, r²SCAN in VASP differed by 0.024 eV (2%) on average, and at most by 0.18 eV (43%), for Cu in InP. That leaves out five in which VASP ended in another spin state, and those in which it gave no value. In 58 tests of r²SCAN, PBEsol and RPBE on small cells, these settings gave forces within 0.5% of those at 600 eV with the default cores.", "charge": {"at_the_core": 0, "in_the_perfect_crystal": 2}, "binding_energy_eV": {"r²SCAN": 1.36, "HSE06": 1.27, "dielectric-dependent r²SCAN hybrid": 1.36}, "agreement": "All find attraction. They span 0.09 eV, or 7% of their mean size.", "by_charge": {"+2": {"r²SCAN at the core": "3 As + 3 Ga at 2.22–2.71 Å, 0.0 μB, and metastable, as freeing carriers to a band gains 0.11 eV", "r²SCAN in the perfect crystal": "4 As + 6 Ga at 2.41–2.94 Å, 0.0 μB"}, "+1": {"r²SCAN at the core": "3 As + 4 Ga at 2.26–2.73 Å, 1.0 μB, and metastable, as freeing carriers to a band gains 0.63 eV", "r²SCAN in the perfect crystal": "4 As + 6 Ga at 2.40–2.94 Å, 1.0 μB"}, "0": {"r²SCAN at the core": "3 As at 2.20–2.24 Å, 0.0 μB", "r²SCAN in the perfect crystal": "4 As + 1 Ga at 2.22–2.43 Å, 0.0 μB", "binding_eV": {"r²SCAN": 1.51, "HSE06": 1.43}}, "−1": {"r²SCAN at the core": "4 As at 2.21–2.28 Å, 1.0 μB", "r²SCAN in the perfect crystal": "not calculated"}, "−2": {"r²SCAN at the core": "4 As at 2.21–2.26 Å, 0.0 μB", "r²SCAN in the perfect crystal": "not calculated"}}, "charge_levels": {"about": "Transitions between the charges that count, in eV above the perfect crystal's valence edge, so with no shallow, hydrogen-like ones. HSE06 has only the charges that r²SCAN makes stable, or nearly so, in or near its gap, at the core or in the crystal. The core's are given only within the window in which the clean core stays neutral, as judged by the clean array's bands and by opening or forming a bond to trap two carriers, with like trials of one.", "r²SCAN": {"crystal's_gap": 0.96, "in_the_perfect_crystal": {"+2/0": 0.55}, "window": [0.16, 0.72], "at_the_core": {"0/−1": 0.5, "−1/−2": 0.54}, "binding_eV_with_the_Fermi_level_at_the_window's_ends": [0.73, 1.92]}, "HSE06": {"crystal's_gap": 1.36, "in_the_perfect_crystal": {"+2/0": 0.76}, "window": [0.17, 1.08], "at_the_core": {"0/−1": 0.73, "−1/−2": 0.74}, "binding_eV_with_the_Fermi_level_at_the_window's_ends": [0.29, 2.13]}}, "by_place": {"about": "r²SCAN's binding at each unlike place that it relaxed, with the charge +2 there and in the perfect crystal. It leaves out 2 where the defect didn't hold that charge or the other dislocation changed, which may be lower.", "columns": ["x from the core's middle (Å)", "y", "the clean site's volume (% over the crystal's)", "nearest atoms", "binding (eV)"], "rows": [[3.8, 2.9, -4.8, "3 As + 3 Ga at 2.22–2.71 Å", 0.29], [2.8, 5.5, -5.1, "4 As + 6 Ga at 2.34–2.92 Å", 0.22], [-2.3, -4.6, 7.3, "3 As + 3 Ga at 2.26–2.72 Å", 0.01], [-4.4, -1.1, 1.6, "4 As + 2 Ga at 2.35–2.82 Å", -0.05], [-4.5, -0.6, 0.1, "3 As + 3 Ga at 2.26–2.73 Å", -0.06], [0.4, -4.5, 9.7, "3 As + 3 Ga at 2.28–2.73 Å", -0.09], [4.7, -4.4, 2.8, "4 As + 4 Ga at 2.40–2.98 Å", -0.12]]}, "structures_in_r²SCAN": {"about": "Of the main states. Atoms are given in Å from the guest, with z along the line, and at the core y normal to {111}. The crystal's nearest neighbours are 2.45 Å apart. An interstitial's clean site is the six nearest atoms of the clean cell. A Löwdin charge depends on its basis, and suits only a comparison of the two places.", "clean_core": {"period_ang": 4.01, "in_8.02_ang_of_line": {"rings_of_3_4_5_or_7_atoms": {"5": 2, "7": 6}, "atoms_without_their_four_usual_neighbours": {"Ga bonded to 2 As and 1 Ga": 2, "Ga bonded to 3 As and 1 Ga": 2}}, "shortest_and_longest_bonds_ang": {"Ga–As": [2.38, 2.65], "Ga–Ga": [2.42, 2.42]}, "least_and_greatest_bond_angle_deg": [93, 143]}, "at_the_core": {"ang_from_the_core's_middle": 4.1, "side": "away from the extra half-plane (stretched)", "clean_site's_Voronoi_volume_percent_over_the_crystal's": 6.4, "electron's_potential_energy_at_the_clean_site_over_the_far_atoms'_eV": -0.18, "nearest_atoms": "3 As at 2.20–2.24 Å", "host_atoms_that_moved_over_0.3_bonds": 1, "Lowdin_charge_e": 1.35, "moment_added_to_the_cell_muB": 0.0, "atoms": ["Be 0.00 0.00 0.00", "As 0.48 -0.98 1.91", "As 0.43 -0.97 -1.95", "As 0.06 2.24 0.16", "Ga -2.54 1.68 -0.33", "Ga 2.88 -0.27 -2.00", "As -3.45 -0.75 -0.44", "Ga 2.90 -0.26 2.05", "Ga -0.81 3.31 -1.90", "Ga 0.29 -3.46 1.89", "Ga -0.69 -0.11 3.91", "Ga 2.48 3.10 0.12", "Ga 0.28 -3.45 -2.08", "Ga -0.69 -0.14 -4.01", "Ga -1.01 3.31 2.20", "As 4.00 -1.10 0.01"]}, "in_the_perfect_crystal": {"nearest_atoms": "4 As + 6 Ga at 2.41–2.94 Å", "host_atoms_that_moved_over_0.3_bonds": 0, "Lowdin_charge_e": 1.48, "moment_added_to_the_cell_muB": 0.0, "charge_correction_eV": 0.22, "atoms": ["Be 0.00 0.00 0.00", "As -0.01 -2.41 0.00", "As 2.27 0.81 0.00", "As -1.14 0.81 -1.97", "As -1.14 0.81 1.97", "Ga 2.38 -1.69 0.00", "Ga -1.21 -1.68 -2.07", "Ga 1.19 1.70 -2.07", "Ga -1.21 -1.68 2.07", "Ga 1.19 1.70 2.07", "Ga -2.40 1.70 0.00"]}}, "run_times": ["r²SCAN relaxation of the host alone in the dipole's cell, with a search for lower electronic states, in our DFT code (576 atoms): 45 s on one H200.", "a search of a defect's sites and shapes, with the learned potential PET-MAD, 2 runs (576 atoms): 349 to 514 s each on 16 vCPUs (AMD EPYC, Intel Xeon).", "r²SCAN relaxation of the defect in the dipole's cell, with a search for lower electronic states, in our DFT code, 40 runs (577 atoms): 49 to 195 s each on one H100.", "relaxations with a learned potential, and not DFT, 15 runs (577 atoms): 7 to 31 s each on one shared H100.", "r²SCAN relaxation of the host after the guest has left, in the dipole's cell, with a search for lower electronic states, in our DFT code, 6 runs (576 atoms): 50 to 86 s each on one H100.", "HSE06 single point of the defect in the dipole's cell, with a search for lower electronic states, in our DFT code, 5 runs (577 atoms): 102 to 116 s each on one H100.", "HSE06 single point of the host alone in the dipole's cell, with a search for lower electronic states, in our DFT code (576 atoms): 92 s on one H200.", "r²SCAN relaxation of carriers that the clean core traps, in the dipole's cell, with a search for lower electronic states, in our DFT code, 5 runs (576 atoms): 67 to 129 s each on one H100.", "r²SCAN relaxation of carriers that the clean core traps, in the dipole's cell, with a search for lower electronic states, in our DFT code (576 atoms): 73 s on one H200.", "dielectric-dependent r²SCAN hybrid single point of the defect in the dipole's cell, with a search for lower electronic states, in our DFT code (577 atoms): 133 s on one H100.", "dielectric-dependent r²SCAN hybrid single point of the host alone in the dipole's cell, with a search for lower electronic states, in our DFT code (576 atoms): 111 s on one H200.", "r²SCAN relaxation of the host alone in the perfect supercell, with a search for lower electronic states, in our DFT code (576 atoms): 41 s on one H100.", "r²SCAN relaxation of the defect in the perfect supercell, with a search for lower electronic states, in our DFT code, 14 runs (577 atoms): 47 to 456 s each on one H100.", "HSE06 single point of the defect in the perfect supercell, with a search for lower electronic states, in our DFT code, 2 runs (577 atoms): 98 to 101 s each on one H100.", "HSE06 single point of the host alone in the perfect supercell, with a search for lower electronic states, in our DFT code (576 atoms): 87 s on one H200.", "dielectric-dependent r²SCAN hybrid single point of the defect in the perfect supercell, with a search for lower electronic states, in our DFT code (577 atoms): 127 s on one H100.", "dielectric-dependent r²SCAN hybrid single point of the host alone in the perfect supercell, with a search for lower electronic states, in our DFT code (576 atoms): 114 s on one H200."]}